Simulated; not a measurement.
{"formula": "La2IrPdP2O2", "space_group": "P-4m2", "property": "optical response and colour of a metal", "method": {"name": "r²SCAN", "program": "dft", "known_error": "In our tests on 21 metals, its reflectance near 633 nm missed the measured one by 4 percentage points in the median, but by 19 to 28 in copper, TiN and AuAl₂, and in an earlier test by 38 in VN."}, "notes": ["The spectrum is that of independent particles, without local fields or spin–orbit coupling. The free electrons' damping isn't calculated, but taken as 0.1 eV. The transitions between bands are smeared by 0.1 eV, and their lifetimes, which would smooth peaks and dips, are left out.", "A reflectance is a flat surface's at normal incidence, and the colour is that of its mirror reflection in daylight. They and ε are means over polarisations. The film is free-standing and has that mean ε, and the sunlight is AM1.5G. The sphere is far smaller than the wavelength, and a value for a range is a mean over photon energy. The dip is the lowest clear local minimum from 390 to 750 nm, and its place is only rough.", "r²SCAN misplaces the f levels of La, so the transitions from or to them are unreliable.", "The lowest plasmon is taken as the first energy at which ε₁ rises through zero with an ε₂ under 2, or under 5 if that zero is sharp. The strongest peak of energy loss can lie far higher."], "values": {"unscreened_plasma_energy_of_free_electrons_eV": 3.82, "least_unscreened_plasma_energy_over_polarisations_eV": 0.36, "polarisation_of_plasmon_and_onset": "across c", "lowest_plasmon_eV": 1.74, "interband_onset_eV": null, "width_of_clear_window_above_plasmon_eV": 0.19, "reflectance_percent": {"450 nm": 31, "550 nm": 30, "633 nm": 20, "650 nm": 17}, "permittivity_at_633_nm": {"ε1": 7.0, "ε2": 1.2}, "dip_in_reflectance": {"wavelength_nm": 690, "reflectance_percent": 11}, "interband_ε2": {"0.5 eV": 12, "0.75 eV": 14, "1 eV": 9.2, "1.25 eV": 3.4, "1.5 eV": 0.71, "2 eV": 1.4, "3 eV": 7.5, "5 eV": 5.0}, "colour_CIELAB": {"L*": 60, "a*": -11, "b*": -4, "C*": 11}, "sunlight_absorbed_by_an_opaque_piece_percent": 56, "daylight_through_a_10_nm_film_percent": 57, "width_of_hyperbolic_range_eV": 0.85, "absorption_of_a_small_sphere_in_water_um2_per_um3": {"400 to 700 nm": 11, "700 to 1350 nm": 17}, "mean_interband_ε2_from_800_to_2500_nm": 8.1}, "structure": {"cell": {"a": 4.117, "c": 8.403}, "sites": [["La", "2g", 0, 0.5, 0.3572], ["Ir", "1a", 0, 0, 0], ["Pd", "1b", 0.5, 0.5, 0], ["P", "2g", 0, 0.5, 0.8583], ["O", "1c", 0.5, 0.5, 0.5], ["O", "1d", 0, 0, 0.5]], "relaxed_in": "r²SCAN", "starting_structure": "a calculated one from the Open Quantum Materials Database"}, "ground_state": {"method": "r²SCAN", "program": "dft", "energy_above_hull_meV_per_atom": 46, "magnetic_order": "none"}, "notes_on_the_results": {"notes": ["The free electrons' plasma energy is 3.82 eV (4.7 across c and 0.4 along c). The plasmon is given for light polarised across c, where the crystal conducts best. With the transitions between bands, the lowest plasmon lies at 1.74 eV, where that polarisation's ε₁ rises through zero and ε₂, with the free electrons' part, is 0.63. By axis, the lowest plasmons are: 1.74 eV across c and none under 8 eV along c.", "Up to 8 eV, the mean ε₂ of the transitions between bands has local peaks of 14 at 0.8 eV, 7.9 at 2.5 eV, 6.3 at 4.1 eV and 6.7 at 6.2 eV. For light polarised across c, the ε₂ of the transitions between bands is already over 1 at 0.3 eV, the lowest energy that is looked at, so no onset is given. But it falls under 1 higher up. Counting only energies below 5 eV, it stays there longest from 1.46 eV, and that stretch ends at 1.93 eV. It stays under 1 from the plasmon up to 1.93 eV, which is a clear window of 0.19 eV.", "At 633 nm, by axis, ε is 4.4 + 1.6i across c and 12 + 0.52i along c. Depending on the polarisation, it reflects 14% across c and 31% along c, a contrast of 17 points.", "Between 0.5 and 5 eV, a small sphere of it in water absorbs with its most prominent peak at 1.59 eV, where its cross-section for each volume is 122 μm² per μm³ and ε is −3.4 + 0.90i for the polarisation that absorbs most. The sphere's plasmon needs ε₁ near −3.5 and a small ε₂.", "From 0.86 eV to 1.71 eV the crystal is hyperbolic: ε₁ is negative for one polarisation and positive for another, and in both larger in size than ε₂. The loss matters least at 1.52 eV, where ε is −5.2 + 1.2i across c and 9.2 + 0.69i along c. Its lower end is set by the negative ε₁, and just beyond it ε is −25 + 25i across c. Its upper end is set by the negative ε₁, and just beyond it ε is −0.45 + 0.65i across c. The next widest such range is from 0.30 to 0.77 eV."]}, "run_times": {"this_property": ["r²SCAN single point with independent-particle optics (8 atoms, 432 k-points, 119 bands, k·p interpolation between the k-points): 79 s on 4 vCPUs (AMD EPYC)."]}}